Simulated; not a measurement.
{"formula": "RbGeF5", "space_group": "P4/mmm", "property": "band gap", "method": {"name": "HSE06, without phonons or spin–orbit coupling, but for the values that name the coupling", "program": "dft"}, "caution": "The crystal's structure or ground state is in some doubt; see the notes after the results.", "values": {"band_gap_eV": 7.69, "gap_type": "direct", "valence_top_at": "Γ", "conduction_bottom_at": "Γ", "least_direct_gap_eV": 7.69, "band_gap_with_spin_orbit_eV": 7.69}, "structure": {"cell": {"a": 5.553, "c": 3.81}, "sites": [["Rb", "1a", 0, 0, 0], ["Ge", "1d", 0.5, 0.5, 0.5], ["F", "1c", 0.5, 0.5, 0], ["F", "4k", 0.2753, 0.2753, 0.5]], "relaxed_in": "r²SCAN", "starting_structure": "a calculated one from the Alexandria database"}, "ground_state": {"method": "r²SCAN", "program": "dft", "energy_above_hull_meV_per_atom": 20, "band_gap_eV": 6.19, "magnetic_order": "none"}, "notes_on_the_results": {"notes": ["The valence bands are as high at Z, to within 0.01 eV.", "Spin–orbit coupling doesn't change the gap in r²SCAN on this structure, and so is taken not to change HSE06's.", "The remaining notes are on the crystal's structure and ground state.", "The crystal lies 20 meV per atom above another structure of this formula, one built by analogy with a form of RbCrF₅, in space group Pmc2_1."], "on_the_method": {"known_error": "In our tests on 19 halides to which it gave over 6 eV, HSE06 was 2 eV narrower than the measured gap on average."}}, "run_times": {"this_property": ["HSE06 single point with band energies (7 atoms, 54 k-points, bands at 6 k-points): 8 s on 16 vCPUs (AMD EPYC).", "r²SCAN+SOC single point with band energies (7 atoms, 72 k-points, with a search for the band edges over many further k-points): 6 s on 16 vCPUs (AMD EPYC).", "Together these used 3.7 vCPU-minutes.", "Of these, the runs added for a study of the band edges with spin–orbit coupling (methods run: r²SCAN+SOC) used 96 vCPU-seconds.", "A calculation may also rest on runs that weren't added for it."]}}